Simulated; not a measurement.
{"formula": "LiMnF4", "space_group": "P2_1/c", "property": "relaxed structure and formation energy", "method": {"name": "r²SCAN+U (U = 1.7 eV on Mn)", "program": "dft", "known_error": "On oxides and halides with a U in our tests, it missed measured formation enthalpies by 0.03 eV per atom and volumes by 1% on average. Its competing phases and elements may have used any of our builds. Put on one zero, their energies agreed within 0.13 meV per atom in nine of ten, but about one magnetic run in fifty ended in another state."}, "notes": ["A learned potential took the relaxation's first steps, and DFT finished it. No distortion of lower symmetry was looked for, except any that an order of spins or orbitals brings, so the crystal may be unstable against one.", "The hull is built from a list of measured and predicted phases of these elements, in the same method. Most of those were relaxed by a learned potential and then loosely by DFT, which in a few left the potential's cell as it was.", "The energies of the metals with a U, and of O₂, F₂ and Cl₂, each have a shift that is fitted to measured formation enthalpies.", "In our tests on fluorides of Cr and Co, the method favoured the metal's higher valence by about 0.2 eV per metal atom, which bears on the energy above the hull.", "A label such as F1 counts that element's sites, in the structure's order.", "The formation energy is relative to bcc Li, Mn's fitted energy and F₂'s fitted energy.", "In our tests on five chlorides and bromides, the gap in r²SCAN with a U was up to 1.5 eV too narrow. We have tested no fluoride, whose gap may be several eV too narrow.", "r²SCAN+U can choose the wrong magnetic order, or give one to a crystal that really has none."], "caution": "Some of these results are doubtful; see the notes after them.", "structure": {"cell": {"a": 5.401, "b": 4.626, "c": 5.716, "beta": 113.51}, "sites": [["Li", "2a", 0, 0, 0], ["Mn", "2d", 0.5, 0, 0.5], ["F", "4e", 0.1735, 0.1852, 0.3575], ["F", "4e", 0.3483, 0.7163, 0.6377]], "relaxed_in": "r²SCAN+U (U = 1.7 eV on Mn)", "before_relaxation": {"source": "a calculated one from the Open Quantum Materials Database", "space_group": "P2_1/c", "cell": {"a": 5.253, "b": 4.525, "c": 5.582, "beta": 113.56}, "sites": [["Li", "2a", 0, 0, 0], ["Mn", "2d", 0.5, 0, 0.5], ["F", "4e", 0.1641, 0.1921, 0.3564], ["F", "4e", 0.3457, 0.7125, 0.6402]]}}, "values": {"formation_energy_eV_per_atom": -2.945, "energy_above_hull_meV_per_atom": 0, "band_gap_eV": 1.97, "gap_is_direct": false, "least_direct_gap_eV": 2.11, "density_g_per_cm3": 3.5, "volume_Å3_per_atom": 10.91, "magnetic_order": "ferromagnetic", "kind_of_order_is_decided_in_this_method": false, "net_moment_μB_per_formula_unit": 4.0, "dimensions_of_bonding": 3, "is_polar": false, "nearest_neighbours_Å": {"Mn–F": 1.83, "Li–F": 1.99}, "neighbours": {"Li": "6 F (2 at 1.99, 2 at 2.06 and 2 at 2.07 Å) [LiF₆ octahedron, angles 80 to 100°]", "Mn": "6 F (2 at 1.83, 2 at 1.88 and 2 at 2.15 Å) [MnF₆ octahedron, uneven bonds, angles 82 to 98°]", "F1": "1 Mn at 1.83 Å and 2 Li at 2.06 and 2.07 Å", "F2": "2 Mn at 1.88 and 2.15 Å and 1 Li at 1.99 Å"}, "shortest_distances_of_other_pairs_Å": {"Li–Mn": 3.05, "Li–Li": 3.68, "Mn–Mn": 3.68}, "lowest_mixture_of_other_formulas": [{"formula": "Li2MnF5", "space_group": "C2/c", "share_of_atoms": 0.667, "formation_energy_eV_per_atom": -3.005, "structure_is_from": "the Materials Project"}, {"formula": "MnF3", "space_group": "C2/c", "share_of_atoms": 0.333, "formation_energy_eV_per_atom": -2.774, "structure_is_from": "the Materials Project"}], "energy_above_that_mixture_meV_per_atom": -17}, "notes_on_the_results": {"notes": ["Through its 6 F, Li shares edges with 2 Mn, and corners with 4 Li (Li–F–Li 126°) and 4 Mn. Through its 6 F, Mn shares edges with 2 Li, and corners with 4 Li and 4 Mn (Mn–F–Mn 132°).", "Another structure of this formula, one from the Materials Project in space group I4_1/a, lies 4 meV per atom above the crystal, which counts as a tie, and its volume is about 2% larger.", "The relaxed crystal is itself among the listed phases, one built by analogy with a form of LiVF₄.", "The magnetic order is undecided, since the lowest states are too close to rank with confidence.", "The gap depends on the order: in r²SCAN+U and on the same k-points, another state, with opposed spins and no net moment, has a gap that is 0.14 eV wider.", "Occupations of the d shells' natural orbitals, out of 1 for each spin, with U = 1.7 eV on Mn: Mn, majority 1.00 × 2, 0.99, 0.98, 0.37 and minority 0.22, 0.11, 0.09, 0.06, 0.05.", "The electrons with a U may settle in several states, and this is the lowest that a search found in this cell.", "The band gap is indirect, from Γ to a point near k = (0.52, 0, −0.22). Both edges of the gap belong to the majority spin. The least direct gap within one spin lies at the zone-boundary point k = (0.5, 0, 0). Here k is in the reciprocal axes of the conventional cell."]}, "run_times": {"relaxation_and_ground_state": ["r²SCAN+U single point, 16 runs (spin-polarised): from 7 s (12 atoms, 36 k-points, light settings) to 20 s (24 atoms, 36 k-points, light settings) on 4 vCPUs (AMD EPYC), summing to 3.1 min.", "r²SCAN+U single point, 7 runs (spin-polarised): from 8 s (24 atoms, 36 k-points, light settings) to 33 s (24 atoms, 144 k-points) on 16 vCPUs (AMD EPYC), summing to 1.8 min.", "r²SCAN+U search for the lowest filling of the orbitals, 2 runs (12 atoms, spin-polarised, light settings): 7 s (3×3×3 k-mesh) and 7 s (24 k-points) on 4 vCPUs (AMD EPYC).", "r²SCAN+U relaxation (12 atoms, 72 k-points, spin-polarised, 7 steps): 9 s on 16 vCPUs (AMD EPYC).", "r²SCAN+U single point with band energies, 2 runs (12 atoms, 288 k-points, spin-polarised): 11 s (bands at 21 k-points) and 16 s (bands at 153 k-points) on 16 vCPUs (AMD EPYC).", "Together these used 52 vCPU-minutes."]}}